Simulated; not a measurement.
{"formula": "Rh2FeSn", "space_group": "I4/mmm", "property": "cell", "units": {"volume": "Å³ per atom", "a": "Å", "c": "Å"}, "notes": ["A calculated cell leaves out zero-point and thermal expansion, unless its method names them.", "The starting structure is a calculated one from the Materials Project, with 4 atoms in the primitive cell.", "Each ground state has the lowest of a few collinear magnetic orders, which needn't be the real crystal's.", "A method without structure_from relaxed the crystal itself. Its time sums all of its runs on this crystal, with any search of magnetic orders. A method with structure_from starts from that ground state, whose runs its time leaves out, and so does one with relaxed_again_from, which then relaxes the crystal by its own method. Runs on elements and free atoms, which many crystals share, are mostly left out too. Machines differ, so like runs' times can differ severalfold. K-points are counted before symmetry."], "calculated": {"learned potentials": [{"method": "MACE-MPA-0 (a learned potential that was trained on PBE), at its own relaxed structure and not DFT's", "program": "UPET 0.3.1; MACE 0.3.16; ASE 3.30", "calculation": "a look by learned potentials", "values": {"volume": 15.26}, "vCPU_hours": 0.4, "longest_run": "The learned potentials MACE-MPA-0, PET-MAD, PET-OMat and PET-OMATPES, relaxation in each (8 atoms): 32 s on 4 vCPUs (AMD EPYC)", "time_is_shared_with": ["PET-OMATPES", "PET-OMat"]}, {"method": "PET-OMat (a learned potential that was trained on PBE), at its own relaxed structure and not DFT's", "program": "UPET 0.3.1; MACE 0.3.16; ASE 3.30", "calculation": "a look by learned potentials", "values": {"volume": 15.25}, "vCPU_hours": 0.4, "longest_run": "The learned potentials MACE-MPA-0, PET-MAD, PET-OMat and PET-OMATPES, relaxation in each (8 atoms): 32 s on 4 vCPUs (AMD EPYC)", "time_is_shared_with": ["PET-OMATPES", "MACE-MPA-0"]}, {"method": "PET-OMATPES (a learned potential that was trained on r²SCAN), at its own relaxed structure and not DFT's", "program": "UPET 0.3.1; MACE 0.3.16; ASE 3.30", "calculation": "a look by learned potentials", "values": {"volume": 14.97}, "vCPU_hours": 0.4, "longest_run": "The learned potentials MACE-MPA-0, PET-MAD, PET-OMat and PET-OMATPES, relaxation in each (8 atoms): 32 s on 4 vCPUs (AMD EPYC)", "time_is_shared_with": ["PET-OMat", "MACE-MPA-0"]}], "the local density approximation": [{"method": "LDA", "program": "our DFT code", "values": {"volume": 14.19, "a": 4.032, "c": 6.98}, "magnetic_order": "ferromagnetic", "vCPU_hours": 0.4, "longest_run": "Our DFT code, LDA single point (16 atoms, 180 k-points, spin-polarised, light settings): 64 s on 4 vCPUs (Intel Xeon)"}], "GGAs": [{"method": "AM05", "program": "VASP 6.6.1", "values": {"volume": 14.53, "a": 4.074, "c": 7.002}, "magnetic_order": "ferromagnetic"}, {"method": "BLYP", "program": "our DFT code", "values": {"volume": 16.05, "a": 4.225, "c": 7.192}, "magnetic_order": "ferromagnetic", "vCPU_hours": 0.29, "longest_run": "Our DFT code, BLYP single point (16 atoms, 180 k-points, spin-polarised, light settings): 33 s on 4 vCPUs (AMD EPYC)"}, {"method": "PBE", "program": "VASP 6.6.1", "values": {"volume": 15.24, "a": 4.148, "c": 7.087}, "magnetic_order": "ferromagnetic"}, {"method": "PBE", "program": "our DFT code", "values": {"volume": 15.24, "a": 4.148, "c": 7.085}, "magnetic_order": "ferromagnetic", "vCPU_hours": 0.52, "longest_run": "Our DFT code, PBE single point (8 atoms, 810 k-points, spin-polarised): 96 s on 4 vCPUs (Intel Xeon)"}, {"method": "PBEsol", "program": "our DFT code", "values": {"volume": 14.6, "a": 4.081, "c": 7.013}, "magnetic_order": "ferromagnetic", "vCPU_hours": 0.41, "longest_run": "Our DFT code, PBEsol single point (16 atoms, 180 k-points, spin-polarised, light settings): 69 s on 4 vCPUs (Intel Xeon)"}, {"method": "PBEsol", "program": "VASP 6.6.1", "values": {"volume": 14.61, "a": 4.081, "c": 7.017}, "magnetic_order": "ferromagnetic"}, {"method": "revPBE", "program": "our DFT code", "values": {"volume": 15.5, "a": 4.176, "c": 7.11}, "magnetic_order": "ferromagnetic", "vCPU_hours": 0.47, "longest_run": "Our DFT code, revPBE single point (16 atoms, 180 k-points, spin-polarised, light settings): 71 s on 4 vCPUs (Intel Xeon)"}, {"method": "RPBE", "program": "our DFT code", "values": {"volume": 15.6, "a": 4.187, "c": 7.121}, "magnetic_order": "ferromagnetic", "vCPU_hours": 0.35, "longest_run": "Our DFT code, RPBE single point (16 atoms, 144 k-points, spin-polarised, light settings): 46 s on 4 vCPUs (Intel Xeon)"}], "GGAs with dispersion forces": [{"method": "BEEF-vdW", "program": "VASP 6.6.1", "values": {"volume": 15.49, "a": 4.178, "c": 7.1}, "magnetic_order": "ferromagnetic"}, {"method": "optB86b-vdW", "program": "VASP 6.6.1", "values": {"volume": 14.9, "a": 4.113, "c": 7.049}, "magnetic_order": "ferromagnetic"}, {"method": "optB88-vdW", "program": "VASP 6.6.1", "values": {"volume": 15.21, "a": 4.143, "c": 7.086}, "magnetic_order": "ferromagnetic"}, {"method": "PBE+D3", "program": "our DFT code", "values": {"volume": 14.77, "a": 4.1, "c": 7.028}, "magnetic_order": "ferromagnetic", "vCPU_hours": 0.42, "longest_run": "Our DFT code, PBE+D3 single point (16 atoms, 144 k-points, spin-polarised, light settings): 48 s on 4 vCPUs (Intel Xeon)"}, {"method": "rev-vdW-DF2", "program": "VASP 6.6.1", "values": {"volume": 14.95, "a": 4.116, "c": 7.056}, "magnetic_order": "ferromagnetic"}, {"method": "revPBE+D3", "program": "our DFT code", "values": {"volume": 14.59, "a": 4.085, "c": 6.997}, "magnetic_order": "ferromagnetic", "vCPU_hours": 0.41, "longest_run": "Our DFT code, revPBE+D3 single point (16 atoms, 144 k-points, spin-polarised, light settings): 43 s on 4 vCPUs (Intel Xeon)"}, {"method": "rVV10", "program": "VASP 6.6.1", "values": {"volume": 15.57, "a": 4.176, "c": 7.143}, "magnetic_order": "ferromagnetic"}, {"method": "vdW-DF-cx", "program": "VASP 6.6.1", "values": {"volume": 14.7, "a": 4.091, "c": 7.024}, "magnetic_order": "ferromagnetic"}, {"method": "vdW-DF2", "program": "VASP 6.6.1", "values": {"volume": 16.57, "a": 4.272, "c": 7.266}, "magnetic_order": "ferromagnetic"}, {"method": "vdW-DF3-opt2", "program": "VASP 6.6.1", "values": {"volume": 14.89, "a": 4.111, "c": 7.051}, "magnetic_order": "ferromagnetic"}], "meta-GGAs": [{"method": "LAK", "program": "VASP 6.6.1", "values": {"volume": 15.75, "a": 4.217, "c": 7.086}, "magnetic_order": "ferromagnetic"}, {"method": "OFR2", "program": "VASP 6.6.1", "values": {"volume": 14.72, "a": 4.099, "c": 7.008}, "magnetic_order": "ferromagnetic"}, {"method": "r²SCAN", "program": "our DFT code", "values": {"volume": 14.93, "a": 4.134, "c": 6.99}, "magnetic_order": "ferromagnetic", "vCPU_hours": 0.89, "longest_run": "Our DFT code, r²SCAN relaxation (4 atoms, 3,456 k-points, spin-polarised, 4 steps): 52 s on 4 vCPUs (Intel Xeon Platinum 8488C)"}, {"method": "r²SCAN", "program": "VASP 6.6.1", "values": {"volume": 14.95, "a": 4.135, "c": 6.998}, "magnetic_order": "ferromagnetic"}, {"method": "r²SCAN", "program": "ABINIT 10.8.3", "values": {"volume": 14.95, "a": 4.133, "c": 7.002}, "magnetic_order": "ferromagnetic"}, {"method": "r²SCAN+D3", "program": "our DFT code", "values": {"volume": 14.73, "a": 4.114, "c": 6.965}, "magnetic_order": "ferromagnetic", "vCPU_hours": 0.93, "longest_run": "Our DFT code, r²SCAN+D3 relaxation (8 atoms, 800 k-points, spin-polarised, 5 steps): 31 s on 16 vCPUs (AMD EPYC)"}, {"method": "r²SCAN+D4", "program": "our DFT code", "values": {"volume": 14.79, "a": 4.12, "c": 6.974}, "magnetic_order": "ferromagnetic", "vCPU_hours": 1.0, "longest_run": "Our DFT code, r²SCAN+D4 single point (16 atoms, 144 k-points, spin-polarised, light settings): 29 s on 4 vCPUs (AMD EPYC)"}, {"method": "r²SCAN+rVV10", "program": "our DFT code", "values": {"volume": 14.78, "a": 4.118, "c": 6.974}, "magnetic_order": "ferromagnetic", "vCPU_hours": 0.97, "longest_run": "Our DFT code, r²SCAN+rVV10 relaxation (16 atoms, 243 k-points, spin-polarised, 4 steps): 29 s on 16 vCPUs (AMD EPYC)"}], "hybrid functionals": [{"method": "B3LYP", "program": "our DFT code", "values": {"volume": 15.56, "a": 4.213, "c": 7.013}, "magnetic_order": "ferromagnetic", "vCPU_hours": 17, "longest_run": "Our DFT code, B3LYP relaxation (8 atoms, 216 k-points, spin-polarised, 6 steps): 25 min on 16 vCPUs (AMD EPYC)"}, {"method": "HSE06", "program": "our DFT code", "values": {"volume": 14.9, "a": 4.153, "c": 6.914}, "magnetic_order": "ferromagnetic", "vCPU_hours": 20, "longest_run": "Our DFT code, HSE06 relaxation (8 atoms, 216 k-points, spin-polarised, 8 steps): 47 min on 16 vCPUs (Intel Xeon)"}, {"method": "HSE06+D3", "program": "our DFT code", "values": {"volume": 14.35, "a": 4.099, "c": 6.832}, "magnetic_order": "ferromagnetic", "vCPU_hours": 11, "longest_run": "Our DFT code, HSE06+D3 relaxation (8 atoms, 216 k-points, spin-polarised, 6 steps): 15 min on 16 vCPUs (AMD EPYC)"}, {"method": "HSEsol", "program": "our DFT code", "values": {"volume": 14.52, "a": 4.114, "c": 6.865}, "magnetic_order": "ferromagnetic", "vCPU_hours": 9.7, "longest_run": "Our DFT code, HSEsol relaxation (8 atoms, 216 k-points, spin-polarised, 5 steps): 12 min on 16 vCPUs (AMD EPYC)"}, {"method": "PBE0", "program": "our DFT code", "values": {"volume": 14.9, "a": 4.155, "c": 6.904}, "magnetic_order": "ferromagnetic", "vCPU_hours": 24, "longest_run": "Our DFT code, PBE0 relaxation (8 atoms, 216 k-points, spin-polarised, 5 steps): 32 min on 16 vCPUs (Intel Xeon)"}, {"method": "r²SCAN0", "program": "our DFT code", "values": {"volume": 14.72, "a": 4.145, "c": 6.858}, "magnetic_order": "ferromagnetic", "vCPU_hours": 19, "longest_run": "Our DFT code, r²SCAN0 single point (8 atoms, 216 k-points, spin-polarised): 23 min on 16 vCPUs (Intel Xeon)"}, {"method": "r²SCANh", "program": "our DFT code", "values": {"volume": 14.85, "a": 4.145, "c": 6.915}, "magnetic_order": "ferromagnetic", "vCPU_hours": 10, "longest_run": "Our DFT code, r²SCANh relaxation (8 atoms, 216 k-points, spin-polarised, 4 steps): 15 min on 16 vCPUs (Intel Xeon)"}]}, "without_a_value": [{"methods": ["PBE+U in our DFT code"], "why": "Our set-up doesn't run it: PBE+U's Hubbard U and elements' energies were fitted to oxides, and don't hold in an alloy."}, {"methods": ["SCAN in VASP"], "why": "Our set-up doesn't run it."}, {"methods": ["revTPSS in VASP"], "why": "Our set-up doesn't run it."}, {"methods": ["MS2 in VASP"], "why": "It gave no result. The electrons settled in another state when the bands were calculated."}, {"methods": ["r²SCAN-L in VASP"], "why": "Our set-up doesn't run it."}]}